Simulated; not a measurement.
{"formula": "YVO4", "space_group": "I4_1/amd", "property": "relaxed structure and ground state", "method": {"name": "r²SCAN0", "program": "dft", "in_general": "The crystal is relaxed with density functional theory in a plane-wave PAW code, using r²SCAN0, a hybrid of r²SCAN with a quarter of exact exchange, with spin. DFT starts from a learned potential's guess (PET-MAD or PET-OMat) where that lies near the starting structure, and from the starting structure too where the guess goes far. A few collinear magnetic orders are tried wherever a moment survives, and the relaxation keeps the starting symmetry unless such an order lowers it. All this is at 0 K, for perfectly ordered crystals, without zero-point energy, spin–orbit coupling, a Hubbard U or long-range dispersion forces. Here r²SCAN relaxes each crystal first and searches its magnetic orders. r²SCAN0 then relaxes it again on a coarser k-mesh, and its energy is corrected to the usual mesh by the change that r²SCAN shows between the two. In HSE06, where we tested it, that leaves an error of about 2 meV per atom in an insulator, and up to 20 in a metal. Where both functionals give a crystal no moments and a gap of over 0.15 eV, and r²SCAN shows that the coarser mesh displaces its structure, that is corrected in the same way."}, "structure": {"origin_choice": 2, "cell": {"a": 7.088, "c": 6.253}, "sites": [["Y", "4a", 0, 0.75, 0.125], ["V", "4b", 0, 0.25, 0.375], ["O", "16h", 0, 0.0669, 0.2023]], "relaxed_in": "r²SCAN0", "starting_structure": "a measured one from the Crystallography Open Database", "before_relaxation": {"space_group": "I4_1/amd", "origin_choice": 2, "cell": {"a": 7.118, "c": 6.289}, "sites": [["Y", "4a", 0, 0.75, 0.125], ["V", "4b", 0, 0.25, 0.375], ["O", "16h", 0, 0.0658, 0.2008]]}}, "values": {"volume_Å3_per_atom": 13.09, "density_g_per_cm3": 4.31, "band_gap_eV": 5.69, "least_direct_gap_eV": 5.69, "magnetic_order": "none"}, "measured": ["Measured at an unlisted temperature: a = 7.118 Å and c = 6.289 Å (Chakoumakos et al., Journal of Solid State Chemistry, 1994; COD 9009764). The relaxed volume is 1.4% smaller. In the measured cell, the relaxed fractional coordinates put every atom within 0.02 Å of its measured place."], "notes_on_the_results": {"notes": ["Relaxed YVO₄: space group I4_1/amd, 12 atoms in the primitive cell, 13.09 Å³ per atom, 4.31 g/cm³", "Neighbours: Y has 8 O (4 at 2.30 and 4 at 2.42 Å) [distorted YO₈ triangular dodecahedron]. V has 4 O at 1.69 Å [VO₄ tetrahedron, angles 101 to 114°]. O has 1 V at 1.69 Å and 2 Y at 2.30 and 2.42 Å. The shortest Y–V distance is 3.13 Å, Y–Y 3.87 Å and V–V 3.87 Å.", "Formation energy: −3.340 eV per atom, from hcp Y (space group P6_3/mmc, antiferromagnetic in the lowest state that our search found in r²SCAN0, unlike the real metal), bcc V (space group Im-3m) and O₂ molecules.", "Magnetism: no moments.", "r²SCAN had relaxed the crystal to 13.31 Å³ per atom.", "Band gap (r²SCAN0): 5.69 eV, direct, at Γ. On this structure r²SCAN's gap is 3.47 eV, and direct."]}, "run_times": {"this_calculation": ["r²SCAN single point, 4 runs (12 atoms): from 5 s (3×3×3 k-mesh) to 13 s (256 k-points) on 4 vCPUs, summing to 38 s.", "r²SCAN relaxation (12 atoms, 4×4×4 k-mesh, 5 steps): 21 s on 4 vCPUs (AMD EPYC).", "r²SCAN0 relaxation (12 atoms, 3×3×3 k-mesh, 6 steps): 57 s on 16 vCPUs (AMD EPYC).", "r²SCAN single point with band energies, 3 runs (12 atoms, 4×4×4 k-mesh): from 5 s (bands at 9 k-points) to 7 s (bands at 10 k-points) on 4 vCPUs, summing to 18 s.", "r²SCAN0 single point with band energies (12 atoms, 32 k-points, bands at 1 k-point): 16 s on 16 vCPUs (AMD EPYC).", "Together these used 25 vCPU-minutes."]}}